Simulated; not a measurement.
{"formula": "Mg2Ti3O8", "space_group": "C2/m", "property": "Bader charges", "method": {"name": "r²SCAN, with Bader's analysis of the density", "program": "our DFT code", "known_error": "In our tests on over 100 crystals, our DFT code's and VASP's mean charges of an element differed by 0.01 e in the median, and by about 0.3 e at most, in perchlorates, where our DFT code's match a calculation with all the electrons."}, "notes": ["Sites are numbered by element in the order of the structure's list, and are given only where an element's atoms differ by 0.05 e or more.", "A Bader charge is not an oxidation state: in a salt it's usually smaller, and in an alloy it also counts how the atoms share the space.", "Our own script averages the atoms' charges, and gives any maximum of the density on a bond between two like atoms of a non-metal or metalloid to those atoms.", "The remaining notes are on the crystal's structure and ground state.", "The gap in r²SCAN is typically 20 to 30% too narrow, by our tests."], "structure": {"cell": {"a": 10.329, "b": 5.924, "c": 4.931, "beta": 110.89}, "sites": [["Mg", "4i", 0.2763, 0, 0.8487], ["Ti", "2a", 0, 0, 0], ["Ti", "4h", 0, 0.267, 0.5], ["O", "4i", 0.1077, 0, 0.4168], ["O", "4i", 0.3946, 0, 0.5806], ["O", "8j", 0.1152, 0.2255, 0.9042]], "relaxed_in": "r²SCAN", "starting_structure": "a calculated one from the Alexandria database"}, "values": {"mean_charges_e": {"Mg": 1.78, "Ti": 2.31, "O": -1.31}, "charges_of_unlike_sites_e": {"O1": -1.31, "O2": -1.24, "O3": -1.35}, "mean_basin_volumes_Å3": {"Mg": 5.2, "Ti": 6.7, "O": 13.8}}, "ground_state": {"method": "r²SCAN", "program": "our DFT code", "energy_above_hull_meV_per_atom": 62, "magnetic_order": "none"}, "notes_on_the_results": {"notes": ["The remaining notes are on the crystal's structure and ground state.", "Another structure of this formula, one from the Materials Project in space group P6_3mc, lies 14 meV per atom below the crystal."]}, "run_times": {"this_property": ["Our DFT code, r²SCAN single point with Bader charges (13 atoms, 320 k-points): 21 s on 4 vCPUs (AMD EPYC)."]}}